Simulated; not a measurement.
{"formula": "SrTe2", "space_group": "I4/mcm", "property": "phonon spectrum", "method": {"name": "harmonic phonons by finite displacements in r²SCAN+rVV10", "program": "The DFT code for the forces and phonopy 4.13 for the interpolation, with our own scripts for the force constants and sums", "known_error": "In our tests of r²SCAN on insulators without moments, the highest optical frequency at Γ, without any longitudinal shift, was typically 1.3% from the measured one (91 crystals) and the entropy at 298 K 1.2% (62), with nine in ten within about 6 and 4%, but one soft polar mode was 30% too low."}, "notes": ["The force constants are from frozen waves at 4 distinct wavevectors, on a superlattice that is at least 12 Å across.", "The LO–TO splitting is from Born charges and ε∞ found by perturbation theory with r²SCAN.", "The sums over the modes are given whether or not the crystal survives to each temperature, and leave out anharmonicity and thermal expansion.", "An instability between the calculated wavevectors could be missed, as could a weak one to a uniform strain.", "The Debye temperature is that of a Debye spectrum with the same mean frequency, and can lie far from the usual one, which rests on the sound waves.", "The dispersion's lines are in the reciprocal axes of the conventional cell, and run from Γ up to the wave that doubles the primitive cell. A point with * is interpolated, which is least sure for the lowest branches, and can make a real mode imaginary. At ζ = 0 the longitudinal modes have their shift for that direction.", "Wavevectors q are in the reciprocal axes of the conventional cell.", "The values leave out spin–orbit coupling.", "The remaining notes are on the crystal's structure and ground state.", "Without spin–orbit coupling, a narrow gap in r²SCAN+rVV10 of a compound of Sb, Te, Hg or Tl can be too wide as well as too narrow."], "values": {"has_imaginary_modes": false, "highest_frequency_cm-1": 183, "optical_frequencies_at_gamma_cm-1": [37, 52, 52, 71, 76, 76, 110, 115, 122, 122, 122, 122, 134, 173, 183], "frequencies_at_zone_boundary_cm-1": {"q = (1/2, 1/2, 0)": [39, 44, 45, 47, 62, 63, 78, 87, 90, 93, 94, 114, 115, 123, 130, 138, 176, 177], "q = (1/2, 0, 1/2)": [44, 44, 56, 56, 66, 66, 81, 81, 87, 87, 111, 111, 116, 116, 130, 130, 178, 178], "q = (0, 0, 1)": [54, 54, 69, 75, 81, 82, 82, 82, 82, 96, 96, 98, 107, 115, 115, 149, 178, 182]}, "dispersion_cm-1": {"(ζ, 0, 0)": {"ζ = 0": [0, 0, 0, 37, 52, 52, 71, 76, 76, 110, 115, 122, 122, 122, 134, 143, 173, 183], "ζ = 1/4*": [24, 29, 41, 48, 52, 55, 69, 74, 75, 104, 112, 118, 121, 123, 136, 139, 174, 182], "ζ = 1/2*": [47, 52, 53, 59, 63, 65, 73, 75, 82, 91, 104, 110, 116, 123, 128, 141, 178, 178], "ζ = 3/4*": [51, 54, 64, 72, 73, 74, 77, 85, 90, 95, 97, 100, 107, 116, 121, 146, 177, 181], "ζ = 1": [54, 54, 69, 75, 81, 82, 82, 82, 82, 96, 96, 98, 107, 115, 115, 149, 178, 182]}, "(ζ, ζ, 0)": {"ζ = 0": [0, 0, 0, 37, 52, 52, 71, 76, 76, 110, 115, 122, 122, 122, 134, 143, 173, 183], "ζ = 1/8*": [14, 17, 33, 42, 50, 55, 72, 73, 75, 106, 113, 120, 122, 123, 135, 141, 174, 182], "ζ = 1/4*": [27, 34, 46, 49, 59, 65, 66, 74, 75, 98, 111, 113, 121, 123, 137, 137, 175, 180], "ζ = 3/8*": [36, 44, 48, 50, 52, 72, 76, 77, 85, 92, 103, 111, 119, 123, 132, 138, 176, 177], "ζ = 1/2": [39, 44, 45, 47, 62, 63, 78, 87, 90, 93, 94, 114, 115, 123, 130, 138, 176, 177]}, "(0, 0, ζ)": {"ζ = 0": [0, 0, 0, 37, 52, 52, 71, 76, 76, 110, 122, 122, 122, 122, 134, 150, 173, 183], "ζ = 1/4*": [18, 18, 31, 41, 55, 55, 71, 78, 78, 110, 118, 118, 122, 122, 130, 150, 173, 183], "ζ = 1/2*": [35, 35, 51, 58, 63, 63, 71, 81, 81, 110, 110, 110, 119, 119, 120, 150, 174, 183], "ζ = 3/4*": [49, 49, 65, 70, 72, 72, 75, 85, 85, 101, 101, 107, 108, 116, 116, 150, 177, 182], "ζ = 1": [54, 54, 69, 75, 81, 82, 82, 82, 82, 96, 96, 98, 107, 115, 115, 149, 178, 182]}}, "density_of_states": {"bin_width_cm-1": 10, "percent_of_modes": [0, 0, 1, 2, 9, 10, 9, 11, 9, 4, 5, 13, 9, 5, 2, 0, 0, 9, 2]}, "mean_frequency_cm-1": 96, "mean_frequency_by_element_cm-1": {"Sr": 104, "Te": 92}, "debye_temperature_of_the_mean_frequency_K": 184, "widest_gap_cm-1": 23, "branch_groups": [{"branches": 16, "range_cm-1": [0, 150], "kinetic_energy_percent": {"Te": 63, "Sr": 37}}, {"branches": 2, "range_cm-1": [173, 183], "kinetic_energy_percent": {"Te": 99}}], "zero_point_energy_meV_per_atom": 17.9, "vibrational_free_energy_meV_per_atom": {"50 K": 16, "100 K": 8, "200 K": -23, "298 K": -66, "600 K": -242, "1000 K": -536}, "vibrational_entropy_J_per_K_mol_atoms": {"50 K": 9.0, "100 K": 21.4, "200 K": 37.1, "298 K": 46.8, "600 K": 64.0, "1000 K": 76.7}, "isochoric_heat_capacity_J_per_K_mol_atoms": {"50 K": 14.1, "100 K": 21.0, "200 K": 23.8, "298 K": 24.4, "600 K": 24.8, "1000 K": 24.9}, "isochoric_specific_heat_at_298_K_J_per_g_K": 0.214, "mean_on_site_force_constant_N_per_m": {"Sr": 61, "Te": 79}, "rms_displacement_along_one_axis_at_298_K_Å": {"Sr": 0.114, "Te": 0.115}, "rms_displacement_along_one_axis_at_0_K_Å": {"Sr": 0.046, "Te": 0.042}, "rms_displacement_by_axis_at_298_K_Å": {"Sr": {"c": 0.107, "perpendicular to c": 0.117}, "Te": {"c": 0.121, "perpendicular to c": 0.112}}}, "structure": {"cell": {"a": 7.025, "c": 8.377}, "sites": [["Sr", "4a", 0, 0, 0.25], ["Te", "8h", 0.1403, 0.6403, 0]], "relaxed_in": "r²SCAN+rVV10", "starting_structure": "a calculated one, made by putting other elements into a structure from the Materials Project or the Crystallography Open Database and relaxing it with the learned potential PET-OMat"}, "ground_state": {"method": "r²SCAN+rVV10", "program": "dft", "energy_above_hull_meV_per_atom": 13, "magnetic_order": "none"}, "notes_on_the_results": {"notes": ["The optical frequencies at Γ are without the shift of the longitudinal modes, which takes none above the highest.", "The zone's boundary is listed only where a wave doubles the cell. The softest mode there has 100% of its kinetic energy on Te, and moves the atoms mostly perpendicular to c. Te moves furthest."]}, "run_times": {"this_property": ["r²SCAN+rVV10 single point (6 atoms, 360 k-points): 15 s on 4 vCPUs (AMD EPYC).", "r²SCAN+rVV10 single point, 14 runs: from 15 s to 32 s (both of those: 6 atoms, 360 k-points) on 16 vCPUs, summing to 6.1 min.", "r²SCAN DFPT permittivity and Born charges with their ground state (6 atoms, 72 k-points, 7×7×7 k-mesh for the density and further k-points of its own for the field's response): 72 s on 4 vCPUs (AMD EPYC).", "phonopy, phonon spectrum and thermal properties from given force constants (6 atoms): 2 s on 4 vCPUs (AMD EPYC).", "phonopy, phonon density of states from given force constants (6 atoms): 2 s on 4 vCPUs (AMD EPYC).", "phonopy, phonon dispersion from given force constants (6 atoms): 2 s on 4 vCPUs (AMD EPYC).", "Together these used 1.7 vCPU-hours."]}}